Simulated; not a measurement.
{"material": "amorphous Hf₃₇La₃₁Al₂₅Si₇ oxide", "nominal_atomic_percent": {"Al": 9.19, "Hf": 13.6, "La": 11.4, "O": 63.24, "Si": 2.57}, "how_its_cells_were_made": "The learned potential PET-MAD-S 1.6 cooled 6 melts of about 99 atoms (starting temperature 4400 to 4500 K) at 96 to 99 K/ps, with its pressure corrected to DFT's, to 45% of their starting temperature, and then to 300 K in a few ps. VASP, in r²SCAN+rVV10 without spin, then relaxed each glass's atoms and volume at 0 K. Springs kept the hot anions from pairing. So fast a quench leaves more disorder than a real glass has, and the composition may really crystallise or unmix.", "cell": "Number 5 of 6. One cell's values scatter about the glass's.", "atoms_in_the_cell": {"Al": 9, "Hf": 13, "La": 11, "O": 62, "Si": 3}, "structure": {"method": "A learned potential's quench, last relaxed in r²SCAN+rVV10 by our DFT code.", "cubic_cell_side_angstrom": 10.894, "positions_angstrom": {"Al": [[4.01, 3.08, 6.71], [3.11, 0.74, 7.31], [4.19, 6.58, 8.75], [9.76, 1.2, 3.23], [0.98, 9.42, 7.27], [1.42, 1.26, 1.92], [10.83, 6.69, 5.86], [5.32, 9.09, 7.45], [6.7, 4.09, 2.13]], "Hf": [[3.96, 1.66, 3.79], [1.04, 9.78, 10.82], [9.8, 1.36, 10.84], [3.24, 9.28, 2.39], [0.95, 7.13, 9.21], [5.97, 8.84, 0.02], [1.02, 6.94, 2.42], [7.24, 2.24, 5.63], [5.97, 9.97, 4.02], [8.43, 8.92, 6.0], [5.88, 4.22, 9.85], [6.7, 0.86, 1.21], [9.44, 3.82, 8.62]], "La": [[9.07, 9.12, 2.11], [7.14, 5.66, 6.88], [10.25, 1.22, 6.79], [3.75, 1.65, 10.87], [8.9, 5.75, 0.45], [6.45, 0.86, 8.58], [3.97, 6.1, 1.15], [3.15, 7.21, 5.34], [10.09, 4.15, 3.93], [8.84, 9.15, 9.25], [1.44, 3.98, 10.33]], "O": [[1.45, 0.24, 7.36], [5.95, 2.49, 2.19], [4.17, 9.08, 4.27], [2.61, 6.13, 9.42], [5.15, 5.2, 8.22], [1.65, 9.08, 8.96], [7.77, 4.86, 9.11], [0.13, 2.28, 2.7], [6.23, 2.34, 10.37], [7.99, 9.46, 4.11], [4.37, 3.56, 4.76], [3.56, 2.13, 8.35], [8.41, 4.37, 2.33], [10.56, 10.77, 9.68], [9.92, 6.93, 2.21], [4.21, 7.74, 7.46], [6.32, 9.12, 5.98], [5.94, 1.0, 4.6], [0.82, 7.51, 7.19], [9.87, 3.44, 10.68], [9.29, 7.25, 5.31], [5.42, 5.12, 2.88], [10.05, 9.64, 7.07], [10.81, 5.09, 6.54], [7.8, 8.02, 0.27], [6.51, 5.04, 0.61], [1.04, 8.97, 3.06], [0.88, 6.31, 4.41], [2.62, 4.31, 6.74], [10.45, 10.79, 4.3], [6.81, 9.89, 1.98], [8.57, 3.5, 6.8], [4.63, 0.09, 2.65], [4.0, 4.05, 10.66], [8.62, 1.18, 1.87], [10.59, 5.57, 9.37], [3.4, 1.58, 5.78], [9.04, 1.88, 8.9], [10.58, 8.13, 10.53], [4.74, 8.36, 1.52], [1.53, 9.32, 5.54], [6.37, 9.3, 8.88], [7.88, 0.56, 6.65], [2.1, 0.3, 3.57], [5.04, 7.19, 10.15], [1.99, 8.12, 0.85], [5.21, 6.01, 5.39], [8.94, 2.1, 4.49], [2.92, 2.29, 2.18], [2.51, 10.7, 1.0], [4.44, 10.57, 7.6], [8.01, 0.13, 10.58], [10.79, 10.81, 1.42], [5.81, 2.8, 7.02], [1.13, 1.79, 0.14], [5.33, 10.82, 10.8], [0.64, 2.89, 5.48], [3.01, 7.12, 3.03], [1.43, 5.36, 1.31], [8.03, 7.68, 7.56], [0.52, 3.18, 8.08], [6.93, 4.16, 4.74]], "Si": [[1.04, 10.11, 4.22], [5.43, 4.74, 4.44], [1.05, 3.89, 6.67]]}}, "density": {"method": "The volume that VASP's r²SCAN+rVV10 gave after the learned potential's quench.", "known_error": "It was 4% from the measured density (root mean square) in 45 oxide glasses and dense films.", "g_per_cm3": 6.64}, "thermal_conductivity": {"method": "Calculated by the harmonic theory of Allen and Feldman, in r²SCAN+rVV10 without spin, by our plane-wave PAW DFT code. That relaxed the cell's atoms again at its volume, to 0.003 eV/Å, and found its force constants by perturbation theory, at 500 eV and Γ. They were interpolated to 4×4×4 wavevectors, with the long-ranged forces of the Born charges. A mode's diffusivity sums its couplings to the others by the heat flux, and we gave that sum's delta function a Gaussian's standard deviation of 1.2 meV, which is four spacings of the lower half of the modes. The modes have Bose–Einstein statistics, and the structure is frozen at every temperature. Anharmonicity, the long free paths of sound waves, any electrons' heat and a film's interfaces are left out.", "known_error": "It usually reads low, and it failed its check on films. For about 55 bulk oxide glasses at room temperature, it gave a median 0.8 of the measured value, and 0.65 to 1.1 for eight in ten. About a quarter of those were measured as diffusivities, which we multiplied by our own heat capacities. For 19 oxide and nitride films the median was 0.8 too, but that range was 0.5 to 1.6, and it predicted the changes between one laboratory's films no better than assuming none. In–Zn and In–Ga–Zn oxides read 0.45 to 0.75, and no oxide of Hf or Zr could be checked. Other temperatures are nearly unchecked, and the cold values can be much lower still, as Si₃N₄'s was at 100 K.", "cautions": ["Some of these results are doubtful; see the notes after them."], "at_300_k_w_per_m_k": 0.801, "along_x_y_and_z_at_300_k_w_per_m_k": [0.806, 0.786, 0.812], "by_temperature_w_per_m_k": {"100 K": 0.398, "150 K": 0.549, "200 K": 0.662, "250 K": 0.743, "300 K": 0.801, "400 K": 0.873, "500 K": 0.913, "600 K": 0.936}, "notes_on_the_results": {"cautions": ["In this cell, some interpolated modes away from Γ are imaginary, and are left out."]}}, "dielectric_response": {"method": "Perturbation theory in r²SCAN+rVV10 by our DFT code, on a shifted 2×2×2 mesh, with the ions' part from the harmonic modes at Γ. One soft mode can dominate that part in a cell.", "known_error": "These weren't themselves checked against measurements. In 356 oxide cells both constants were a median 2% above those of a method in VASP, whose static constant erred by about 25% against measured oxides. That one was 1.6 to 1.8 times too high for five of nine films with much La or Zr, and only 0.4 to 0.6 of the four highest measured constants, those of Nb₂O₅, SrTa₂O₆, LaLuO₃ and a bismuth borate.", "electronic_dielectric_constant": 3.83, "static_dielectric_constant": 17.9, "mean_born_charges_e": {"Al": 2.93, "Hf": 4.67, "La": 4.14, "O": -2.3, "Si": 3.23}}, "run_times": ["r²SCAN+rVV10 relaxation, perturbation theory with a field and Allen–Feldman sums in our DFT code (98 atoms): 787 s on 16 vCPUs (AMD EPYC)."]}